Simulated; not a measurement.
{"material": "WSi₂ on c-BN(110)", "family": "contacts to nitride semiconductors", "design": {"semiconductor": "c-BN", "face": "(110)", "contact": "WSi2"}, "name": "WSi₂ on c-BN(110)", "semiconductor": "c-BN", "semiconductor_face": "(110)", "contact": "WSi2", "contact_structure": "MoSi₂ type", "contact_space_group": "I4/mmm", "spin": "none, so any magnetic order is left out", "terminating_element": null, "segregated_element": null, "method": "Periodic cells of alternating semiconductor and contact, each with two interfaces and its own orientation of the contact, which takes the strain. The learned potential PET-MAD chose each cell's endings and arrangement. Our DFT code then relaxed all but the semiconductor's middle in r²SCAN (PAW, 480 eV). A barrier joins r²SCAN's Fermi level to the bulk's HSE06 band edges through the electrostatic potential in that middle, with spin–orbit coupling in the valence edge. It and the interface energy are means of the cell's two interfaces. The interface energy is against the bulk semiconductor and the strained contact, whose strain energy is the learned potential's, at the chemical potentials given, and against the pure element for any added atoms. A relaxation has settled once its forces are under 0.12 eV/Å and the next step promises under 0.03 eV, or once they are under 0.35 eV/Å and two steps have gained under 0.03 eV.", "check_against_measurements": {"summary": "This method failed its comparison with measurements on such contacts. Against published electron barriers of 13 contacts on GaN and AlN, it was 1.16 eV off (root mean square), though studies of n-type and p-type layers differ by more than that among themselves. Within one study, the difference between two contacts was 1.00 eV off, which is worse than the 0.42 eV of predicting none. AlGaN₂, BN, most compounds and interface energies are unchecked. That comparison came before the search was made to favour stoichiometric faces, and a rerun of most of its cases was still worse than predicting none. The calculated gaps of GaN and AlN are 3.15 and 5.61 eV, against a measured 3.43 (Liu et al., MRS Proceedings) and 6.02 (Physical Review B 82, 075208, 2010). So these values are this method's, and aren't known to be a real contact's.", "properties": {}}, "notes": ["every interface is clean and at 0 K; the search lets the outer 3 to 4 Å of each crystal mix, which for a reactive metal can take up most or all of the contact, as that may be only 11 Å thick", "the search is short and can miss the lowest arrangement, and the barriers have no image lowering or band bending", "the k-mesh is shifted to leave out the zone's centre, so states at a band's very edge aren't sampled; a negative barrier means that the Fermi level lies in the band, and its size is rough", "VASP supplied the band edges' small steps from the k-mesh to the true extrema, and the spin–orbit shift"], "electron_barrier_eV": 3.3, "hole_barrier_eV": 2.48, "hse06_band_gap_eV": 5.78, "interface_energy_J_per_m2": 4.41, "values_are": "means over the cells", "cells_without_a_result": 0, "barrier_standard_error_eV": 0.16, "barrier_standard_error_is": "from the 0.27 eV by which such a contact's cells usually scatter", "chemical_potentials_against_the_elements_eV": {"B": -1.32, "N": -1.32, "W": -0.47, "Si": -0.23}, "cells": [{"contact_face": "(101)", "contact_strains_percent": [4.3, -2.0], "area_angstrom2": 55.4, "formula": "B89N90Si37W20", "electron_barrier_eV": 3.12, "hole_barrier_eV": 2.66, "interface_energy_J_per_m2": 4.44, "rough_electron_barriers_at_the_semiconductors_upper_and_lower_faces_from_the_field_in_its_middle_eV": [2.93, 3.3], "k_mesh": [6, 2, 1], "largest_force_eV_per_angstrom": 0.148, "relaxation_settled": true, "thickest_mixed_layer_angstrom": 0.0, "contact_atoms": 57, "contact_atoms_over_3.6_angstrom_from_the_semiconductors": 37, "structure_from_the_learned_potential": {"lattice_angstrom": [[-2.555, 3.613, 0.0], [-10.22, -7.227, 0.0], [-1.663, -1.126, 33.656]], "species": ["Si", "Si", "Si", "Si", "Si", "Si", "Si", "Si", "W", "W", "W", "W", "Si", "Si", "Si", "Si", "N", "B", "B", "N", "N", "N", "N", "N", "B", "B", "B", "B", "N", "N", "N", "B", "B", "N", "B", "N", "B", "B", "N", "N", "B", "B", "N", "B", "N", "N", "N", "B", "B", "N", "B", "B", "N", "B", "N", "N", "B", "B", "B", "N", "N", "B", "N", "N", "B", "B", "B", "N", "N", "N", "B", "B", "N", "N", "B", "N", "N", "N", "N", "N", "N", "B", "B", "B", "B", "B", "B", "N", "N", "N", "N", "N", "N", "B", "B", "B", "B", "B", "B", "N", "N", "N", "N", "N", "N", "B", "B", "B", "B", "B", "B", "N", "N", "N", "N", "N", "N", "B", "B", "B", "B", "B", "B", "N", "N", "N", "N", "N", "N", "B", "B", "B", "B", "B", "B", "N", "N", "N", "N", "N", "N", "B", "B", "B", "B", "B", "B", "N", "N", "N", "B", "N", "B", "B", "B", "B", "N", "B", "N", "B", "B", "N", "B", "N", "B", "N", "N", "N", "B", "N", "B", "B", "N", "B", "N", "B", "N", "N", "B", "N", "B", "B", "N", "B", "B", "B", "N", "N", "N", "B", "N", "B", "N", "B", "N", "Si", "W", "W", "W", "W", "Si", "Si", "Si", "Si", "Si", "Si", "Si", "Si", "W", "W", "W", "W", "Si", "Si", "Si", "Si", "Si", "Si", "Si", "Si", "W", "W", "W", "W", "Si", "Si", "Si", "Si", "Si", "Si", "Si", "Si", "W", "W", "W", "W"], "cartesian_positions_angstrom": [[-6.612, -4.02, -13.785], [-4.703, -1.243, -13.741], [-11.096, -3.157, -13.669], [-2.827, 1.381, -13.672], [-6.661, 0.108, -12.843], [-8.547, -2.739, -12.747], [-2.34, -0.969, -12.735], [-10.53, -5.538, -12.718], [-6.176, -2.286, -12.015], [-2.349, 2.995, -11.806], [-4.411, 0.424, -11.704], [-7.956, -5.061, -11.659], [-8.04, -0.826, -11.207], [-10.154, -3.816, -11.064], [-1.981, 0.425, -10.884], [-3.701, -1.885, -10.029], [-5.122, -0.874, -9.733], [-6.404, -1.79, -9.671], [-3.776, 1.848, -9.548], [-2.394, -0.801, -9.534], [-2.526, 2.703, -9.518], [-7.729, -4.556, -9.482], [-7.735, -0.989, -9.488], [-10.228, -4.589, -9.459], [-11.527, -5.393, -9.448], [-8.944, -5.374, -9.418], [-9.052, -1.75, -9.402], [-5.09, -0.033, -8.369], [-6.373, 0.841, -8.366], [-6.386, -2.708, -8.353], [-3.824, 0.875, -8.315], [-7.674, -3.58, -8.3], [-5.125, -3.613, -8.304], [-8.976, -2.747, -8.28], [-10.226, -7.231, -8.273], [-8.95, -6.36, -8.266], [-2.531, 0.004, -8.248], [-10.238, -3.638, -8.22], [-1.272, 0.899, -8.214], [-5.101, -0.93, -7.077], [-3.825, -1.828, -7.06], [-6.381, -1.808, -7.045], [-7.667, -0.909, -7.022], [-3.832, 1.791, -7.014], [-7.664, -4.509, -7.012], [-2.555, -0.923, -7.016], [-2.559, 2.697, -6.998], [-8.947, -1.797, -6.986], [-8.939, -5.421, -6.974], [-10.219, -4.53, -6.97], [-11.499, -5.425, -6.957], [-5.108, -0.02, -5.77], [-3.828, -2.725, -5.768], [-5.107, -3.611, -5.749], [-6.385, -2.706, -5.758], [-3.835, 0.884, -5.748], [-7.66, -3.605, -5.734], [-2.557, -0.018, -5.73], [-10.225, -7.235, -5.727], [-8.94, -6.331, -5.721], [-8.945, -2.708, -5.733], [-10.216, -3.618, -5.71], [-1.282, 0.888, -5.712], [-5.11, -0.912, -4.483], [-6.388, -1.805, -4.469], [-3.829, -1.812, -4.474], [-3.831, 1.795, -4.464], [-7.665, -0.899, -4.476], [-2.552, -0.915, -4.466], [-7.662, -4.516, -4.466], [-8.937, -1.803, -4.458], [-8.94, -5.417, -4.451], [-2.556, 2.703, -4.464], [-10.222, -4.523, -4.453], [-11.501, -5.427, -4.45], [-3.832, -2.71, -3.194], [-3.832, 0.903, -3.194], [-1.278, 0.903, -3.194], [-8.942, -6.323, -3.194], [-8.942, -2.71, -3.194], [-6.387, -2.71, -3.194], [-2.555, 0.0, -3.194], [0.0, 0.0, -3.194], [-10.22, -3.613, -3.194], [-7.665, -3.613, -3.194], [-5.11, -3.613, -3.194], [-5.11, 0.0, -3.194], [-2.555, -0.903, -1.916], [-2.555, 2.71, -1.916], [-10.22, -4.517, -1.916], [-7.665, -4.517, -1.916], [-7.665, -0.903, -1.916], [-5.11, -0.903, -1.916], [-1.278, 1.807, -1.916], [-8.942, -5.42, -1.916], [-8.942, -1.807, -1.916], [-6.387, -1.807, -1.916], [-3.832, -1.807, -1.916], [-3.832, 1.807, -1.916], [-1.278, 0.903, -0.639], [-8.942, -6.323, -0.639], [-8.942, -2.71, -0.639], [-6.387, -2.71, -0.639], [-3.832, -2.71, -0.639], [-3.832, 0.903, -0.639], [-10.22, -3.613, -0.639], [-7.665, -3.613, -0.639], [-5.11, -3.613, -0.639], [-5.11, 0.0, -0.639], [-2.555, 0.0, -0.639], [0.0, 0.0, -0.639], [-10.22, -4.517, 0.639], [-7.665, -4.517, 0.639], [-7.665, -0.903, 0.639], [-5.11, -0.903, 0.639], [-2.555, -0.903, 0.639], [-2.555, 2.71, 0.639], [-8.942, -1.807, 0.639], [-6.387, -1.807, 0.639], [-3.832, -1.807, 0.639], [-3.832, 1.807, 0.639], [-1.278, 1.807, 0.639], [-8.942, -5.42, 0.639], [-8.942, -2.71, 1.916], [-6.387, -2.71, 1.916], [-3.832, -2.71, 1.916], [-3.832, 0.903, 1.916], [-1.278, 0.903, 1.916], [-8.942, -6.323, 1.916], [-5.11, -3.613, 1.916], [-5.11, 0.0, 1.916], [-2.555, 0.0, 1.916], [-2.555, 3.613, 1.916], [-10.22, -3.613, 1.916], [-7.665, -3.613, 1.916], [-7.665, -0.903, 3.194], [-5.11, -0.903, 3.194], [-2.555, -0.903, 3.194], [-2.555, 2.71, 3.194], [-10.22, -4.517, 3.194], [-7.665, -4.517, 3.194], [-3.832, -1.807, 3.194], [-3.832, 1.807, 3.194], [-1.278, 1.807, 3.194], [-8.942, -5.42, 3.194], [-8.942, -1.807, 3.194], [-6.387, -1.807, 3.194], [-3.841, -2.711, 4.46], [-11.492, -2.733, 4.464], [-3.83, 0.89, 4.465], [-5.117, 0.002, 4.455], [-1.276, 0.886, 4.466], [-5.114, -3.613, 4.454], [-2.549, -0.01, 4.461], [-10.219, -7.241, 4.461], [-10.21, -3.628, 4.465], [-6.392, -2.715, 4.471], [-7.665, -3.624, 4.474], [-8.939, -2.72, 4.481], [-3.82, 1.796, 5.717], [-3.845, -1.787, 5.714], [-5.125, -0.887, 5.728], [-8.937, -5.447, 5.71], [-2.548, 2.681, 5.736], [-6.398, -1.793, 5.722], [-7.676, -0.896, 5.746], [-10.204, -4.542, 5.747], [-2.549, -0.915, 5.753], [-11.484, -5.443, 5.733], [-7.666, -4.53, 5.774], [-8.944, -1.816, 5.748], [-5.112, -3.568, 6.978], [-3.855, -2.66, 6.997], [-5.128, 0.036, 7.0], [-3.818, 0.862, 7.022], [-2.533, -0.001, 7.016], [-1.271, 0.862, 7.021], [-6.395, -2.701, 7.018], [-2.558, 3.564, 7.023], [-11.498, -2.794, 7.024], [-10.213, -3.645, 7.032], [-7.675, -3.617, 7.065], [-8.944, -2.739, 7.057], [-8.954, -5.368, 8.059], [-3.824, 1.872, 8.134], [-6.346, -1.705, 8.221], [-5.114, -0.786, 8.269], [-7.709, -0.896, 8.269], [-10.201, -4.599, 8.258], [-3.868, -1.694, 8.266], [-2.563, 2.635, 8.306], [-8.955, -1.797, 8.297], [-7.718, -4.629, 8.31], [-11.48, -5.454, 8.338], [-2.498, -0.976, 8.386], [-5.225, -3.138, 9.617], [-0.98, -0.005, 10.081], [-5.408, 0.821, 10.127], [-9.098, -4.401, 10.128], [-7.281, -1.829, 10.312], [-11.242, -3.172, 10.915], [-2.942, 1.263, 10.983], [-6.797, -4.18, 11.183], [-4.761, -1.355, 11.198], [-10.699, -5.505, 11.894], [-2.345, -0.999, 11.998], [-8.793, -2.845, 12.092], [-6.814, -0.126, 12.142], [-2.495, 2.988, 13.008], [-4.394, 0.295, 13.068], [-8.269, -5.166, 13.066], [-6.301, -2.454, 13.114], [-10.294, -3.882, 14.011], [-1.941, 0.683, 13.984], [-3.847, -2.025, 14.053], [-8.348, -1.164, 14.063], [-9.714, -6.194, 14.983], [-3.929, 1.98, 14.989], [-5.854, -0.744, 15.018], [-7.799, -3.484, 15.005], [-9.825, -2.19, 15.976], [-11.73, -4.897, 16.002], [-3.407, -0.352, 15.995], [-5.327, -3.071, 16.0], [-9.28, -4.517, 16.967], [-0.974, 0.007, 16.994], [-5.43, 0.939, 16.973], [-7.36, -1.785, 16.965], [-11.264, -3.23, 17.954], [-2.968, 1.296, 17.976], [-4.871, -1.376, 17.941], [-6.797, -4.098, 17.928], [-8.834, -2.81, 18.862], [-10.724, -5.561, 18.984], [-2.453, -1.031, 18.949], [-6.89, -0.082, 18.906]]}, "structure_relaxed_in_r2scan": {"lattice_angstrom": [[-2.555, 3.613, 0.0], [-10.22, -7.227, 0.0], [-1.715, -1.185, 33.737]], "species": ["Si", "Si", "Si", "Si", "Si", "Si", "Si", "Si", "W", "W", "W", "W", "Si", "Si", "Si", "Si", "N", "B", "B", "N", "N", "N", "N", "N", "B", "B", "B", "B", "N", "N", "N", "B", "B", "N", "B", "N", "B", "B", "N", "N", "B", "B", "N", "B", "N", "N", "N", "B", "B", "N", "B", "B", "N", "B", "N", "N", "B", "B", "B", "N", "N", "B", "N", "N", "B", "B", "B", "N", "N", "N", "B", "B", "N", "N", "B", "N", "N", "N", "N", "N", "N", "B", "B", "B", "B", "B", "B", "N", "N", "N", "N", "N", "N", "B", "B", "B", "B", "B", "B", "N", "N", "N", "N", "N", "N", "B", "B", "B", "B", "B", "B", "N", "N", "N", "N", "N", "N", "B", "B", "B", "B", "B", "B", "N", "N", "N", "N", "N", "N", "B", "B", "B", "B", "B", "B", "N", "N", "N", "N", "N", "N", "B", "B", "B", "B", "B", "B", "N", "N", "N", "B", "N", "B", "B", "B", "B", "N", "B", "N", "B", "B", "N", "B", "N", "B", "N", "N", "N", "B", "N", "B", "B", "N", "B", "N", "B", "N", "N", "B", "N", "B", "B", "N", "B", "B", "B", "N", "N", "N", "B", "N", "B", "N", "B", "N", "Si", "W", "W", "W", "W", "Si", "Si", "Si", "Si", "Si", "Si", "Si", "Si", "W", "W", "W", "W", "Si", "Si", "Si", "Si", "Si", "Si", "Si", "Si", "W", "W", "W", "W", "Si", "Si", "Si", "Si", "Si", "Si", "Si", "Si", "W", "W", "W", "W"], "cartesian_positions_angstrom": [[-6.615, -3.991, -13.806], [-4.679, -1.208, -13.759], [-11.108, -3.102, -13.706], [-2.808, 1.448, -13.688], [-6.688, 0.108, -12.889], [-8.552, -2.704, -12.766], [-2.333, -0.898, -12.763], [-10.561, -5.464, -12.754], [-6.192, -2.249, -12.042], [-2.353, 3.116, -11.835], [-4.401, 0.5, -11.776], [-7.924, -4.994, -11.69], [-8.039, -0.779, -11.196], [-10.164, -3.751, -11.076], [-2.017, 0.461, -10.871], [-3.724, -1.856, -10.03], [-5.136, -0.839, -9.722], [-6.411, -1.766, -9.709], [-3.754, 1.87, -9.561], [-2.395, -0.798, -9.546], [-2.516, 2.729, -9.534], [-7.73, -4.545, -9.493], [-7.742, -0.965, -9.483], [-10.223, -4.571, -9.478], [-11.533, -5.392, -9.481], [-8.943, -5.358, -9.427], [-9.053, -1.724, -9.414], [-5.088, -0.01, -8.38], [-6.373, 0.864, -8.368], [-6.386, -2.694, -8.358], [-3.816, 0.897, -8.322], [-7.674, -3.561, -8.325], [-5.127, -3.598, -8.313], [-8.981, -2.729, -8.29], [-10.225, -7.215, -8.29], [-8.947, -6.345, -8.277], [-2.528, 0.017, -8.261], [-10.241, -3.627, -8.243], [-1.267, 0.916, -8.22], [-5.098, -0.915, -7.073], [-3.826, -1.816, -7.075], [-6.383, -1.797, -7.066], [-7.671, -0.898, -7.025], [-3.833, 1.801, -7.028], [-7.668, -4.498, -7.017], [-2.554, -0.912, -7.019], [-2.56, 2.709, -7.003], [-8.951, -1.786, -7.002], [-8.939, -5.411, -6.991], [-10.218, -4.516, -6.981], [-11.501, -5.414, -6.979], [-5.107, -0.005, -5.777], [-3.83, -2.715, -5.77], [-5.108, -3.609, -5.758], [-6.385, -2.701, -5.762], [-3.832, 0.896, -5.752], [-7.661, -3.598, -5.746], [-2.558, -0.009, -5.741], [-10.225, -7.229, -5.736], [-8.942, -6.319, -5.729], [-8.944, -2.7, -5.738], [-10.219, -3.607, -5.725], [-1.28, 0.901, -5.722], [-5.109, -0.903, -4.484], [-6.386, -1.802, -4.48], [-3.832, -1.808, -4.482], [-3.833, 1.803, -4.472], [-7.663, -0.896, -4.472], [-2.554, -0.908, -4.468], [-7.664, -4.51, -4.468], [-8.939, -1.797, -4.465], [-8.943, -5.413, -4.46], [-2.555, 2.709, -4.463], [-10.222, -4.513, -4.459], [-11.5, -5.422, -4.459], [-3.832, -2.71, -3.194], [-3.832, 0.903, -3.194], [-1.278, 0.903, -3.194], [-8.942, -6.323, -3.194], [-8.942, -2.71, -3.194], [-6.387, -2.71, -3.194], [-2.555, 0.0, -3.194], [0.0, 0.0, -3.194], [-10.22, -3.613, -3.194], [-7.665, -3.613, -3.194], [-5.11, -3.613, -3.194], [-5.11, 0.0, -3.194], [-2.555, -0.903, -1.916], [-2.555, 2.71, -1.916], [-10.22, -4.517, -1.916], [-7.665, -4.517, -1.916], [-7.665, -0.903, -1.916], [-5.11, -0.903, -1.916], [-1.278, 1.807, -1.916], [-8.942, -5.42, -1.916], [-8.942, -1.807, -1.916], [-6.387, -1.807, -1.916], [-3.832, -1.807, -1.916], [-3.832, 1.807, -1.916], [-1.278, 0.903, -0.639], [-8.942, -6.323, -0.639], [-8.942, -2.71, -0.639], [-6.387, -2.71, -0.639], [-3.832, -2.71, -0.639], [-3.832, 0.903, -0.639], [-10.22, -3.613, -0.639], [-7.665, -3.613, -0.639], [-5.11, -3.613, -0.639], [-5.11, 0.0, -0.639], [-2.555, 0.0, -0.639], [0.0, 0.0, -0.639], [-10.22, -4.517, 0.639], [-7.665, -4.517, 0.639], [-7.665, -0.903, 0.639], [-5.11, -0.903, 0.639], [-2.555, -0.903, 0.639], [-2.555, 2.71, 0.639], [-8.942, -1.807, 0.639], [-6.387, -1.807, 0.639], [-3.832, -1.807, 0.639], [-3.832, 1.807, 0.639], [-1.278, 1.807, 0.639], [-8.942, -5.42, 0.639], [-8.942, -2.71, 1.916], [-6.387, -2.71, 1.916], [-3.832, -2.71, 1.916], [-3.832, 0.903, 1.916], [-1.278, 0.903, 1.916], [-8.942, -6.323, 1.916], [-5.11, -3.613, 1.916], [-5.11, 0.0, 1.916], [-2.555, 0.0, 1.916], [-2.555, 3.613, 1.916], [-10.22, -3.613, 1.916], [-7.665, -3.613, 1.916], [-7.665, -0.903, 3.194], [-5.11, -0.903, 3.194], [-2.555, -0.903, 3.194], [-2.555, 2.71, 3.194], [-10.22, -4.517, 3.194], [-7.665, -4.517, 3.194], [-3.832, -1.807, 3.194], [-3.832, 1.807, 3.194], [-1.278, 1.807, 3.194], [-8.942, -5.42, 3.194], [-8.942, -1.807, 3.194], [-6.387, -1.807, 3.194], [-3.84, -2.704, 4.467], [-11.492, -2.719, 4.466], [-3.832, 0.902, 4.466], [-5.116, 0.007, 4.466], [-1.273, 0.898, 4.47], [-5.114, -3.607, 4.466], [-2.552, -0.0, 4.47], [-10.219, -7.234, 4.47], [-10.214, -3.621, 4.471], [-6.392, -2.706, 4.473], [-7.662, -3.617, 4.478], [-8.938, -2.713, 4.479], [-3.831, 1.816, 5.721], [-3.84, -1.788, 5.746], [-5.118, -0.884, 5.738], [-8.939, -5.432, 5.722], [-2.554, 2.698, 5.739], [-6.387, -1.791, 5.742], [-7.668, -0.897, 5.754], [-10.21, -4.532, 5.742], [-2.556, -0.898, 5.746], [-11.494, -5.431, 5.754], [-7.661, -4.525, 5.762], [-8.942, -1.81, 5.757], [-5.109, -3.566, 6.99], [-3.846, -2.676, 7.023], [-5.115, 0.04, 7.033], [-3.824, 0.898, 7.023], [-2.537, 0.017, 7.044], [-1.27, 0.889, 7.033], [-6.393, -2.696, 7.036], [-2.564, 3.587, 7.038], [-11.499, -2.781, 7.018], [-10.212, -3.638, 7.042], [-7.674, -3.616, 7.072], [-8.941, -2.734, 7.057], [-8.951, -5.36, 8.058], [-3.823, 1.932, 8.107], [-6.338, -1.692, 8.248], [-5.109, -0.793, 8.289], [-7.719, -0.918, 8.302], [-10.192, -4.58, 8.258], [-3.845, -1.694, 8.32], [-2.566, 2.668, 8.3], [-8.972, -1.795, 8.287], [-7.719, -4.624, 8.299], [-11.485, -5.435, 8.358], [-2.5, -0.911, 8.305], [-5.26, -3.136, 9.606], [-0.994, -0.045, 10.117], [-5.504, 0.69, 10.283], [-9.166, -4.365, 10.158], [-7.301, -1.86, 10.352], [-11.284, -3.17, 10.956], [-2.959, 1.219, 11.014], [-6.846, -4.212, 11.231], [-4.815, -1.454, 11.293], [-10.763, -5.525, 11.914], [-2.408, -1.048, 11.987], [-8.852, -2.87, 12.126], [-6.898, -0.189, 12.215], [-2.535, 2.979, 13.045], [-4.433, 0.258, 13.138], [-8.304, -5.195, 13.121], [-6.36, -2.49, 13.176], [-10.341, -3.909, 14.034], [-1.997, 0.658, 14.008], [-3.901, -2.058, 14.104], [-8.41, -1.201, 14.122], [-9.778, -6.22, 15.022], [-3.979, 1.963, 15.024], [-5.914, -0.776, 15.078], [-7.862, -3.519, 15.066], [-9.878, -2.223, 16.032], [-11.78, -4.917, 16.033], [-3.462, -0.373, 16.028], [-5.384, -3.096, 16.048], [-9.338, -4.546, 17.022], [-1.026, -0.011, 17.041], [-5.482, 0.922, 17.026], [-7.41, -1.806, 17.03], [-11.331, -3.26, 18.0], [-3.014, 1.282, 18.011], [-4.924, -1.391, 17.996], [-6.849, -4.129, 17.993], [-8.889, -2.849, 18.917], [-10.777, -5.574, 19.022], [-2.502, -1.046, 18.975], [-6.946, -0.1, 18.949]]}}, {"contact_face": "(101)", "contact_strains_percent": [4.3, -2.0], "area_angstrom2": 55.4, "formula": "B82N85Si33W16", "electron_barrier_eV": 3.42, "hole_barrier_eV": 2.36, "interface_energy_J_per_m2": 4.34, "k_mesh": [6, 2, 1], "largest_force_eV_per_angstrom": 0.334, "relaxation_settled": true, "thickest_mixed_layer_angstrom": 0.0, "contact_atoms": 49, "contact_atoms_over_3.6_angstrom_from_the_semiconductors": 28, "structure_from_the_learned_potential": {"lattice_angstrom": [[2.555, 3.613, 0.0], [-10.22, 7.227, 0.0], [-5.158, 1.552, 30.485]], "species": ["Si", "Si", "Si", "Si", "W", "W", "W", "W", "Si", "Si", "Si", "Si", "Si", "Si", "Si", "N", "N", "N", "B", "N", "B", "B", "N", "B", "N", "B", "N", "B", "N", "N", "B", "B", "N", "N", "B", "B", "N", "N", "B", "B", "N", "N", "B", "B", "N", "B", "N", "B", "N", "B", "N", "B", "N", "N", "B", "B", "N", "N", "B", "N", "B", "N", "N", "N", "N", "N", "N", "B", "B", "B", "B", "B", "B", "N", "N", "N", "N", "N", "N", "B", "B", "B", "B", "B", "B", "N", "N", "N", "N", "N", "N", "B", "B", "B", "B", "B", "B", "N", "N", "N", "N", "N", "N", "B", "B", "B", "B", "B", "B", "N", "N", "N", "N", "N", "N", "B", "B", "B", "B", "B", "B", "N", "N", "N", "N", "N", "N", "B", "B", "B", "B", "B", "B", "N", "B", "B", "N", "N", "B", "B", "N", "N", "N", "B", "B", "N", "N", "B", "B", "N", "B", "B", "N", "B", "N", "N", "B", "B", "N", "B", "N", "N", "B", "B", "N", "N", "B", "B", "N", "B", "N", "N", "B", "B", "B", "B", "N", "N", "N", "N", "B", "Si", "N", "Si", "W", "W", "W", "W", "Si", "Si", "Si", "Si", "Si", "Si", "Si", "Si", "W", "W", "W", "W", "Si", "Si", "Si", "Si", "Si", "Si", "Si", "Si", "W", "W", "W", "W", "Si", "Si", "Si", "Si"], "cartesian_positions_angstrom": [[0.838, 2.875, -12.267], [-5.521, 4.649, -12.18], [-6.168, 9.119, -12.154], [-2.197, 3.785, -12.057], [-1.097, 1.528, -11.464], [-8.199, 7.831, -11.319], [-5.019, 6.954, -11.276], [-1.802, 6.24, -11.246], [-3.659, 5.002, -10.264], [-6.906, 5.65, -10.258], [-7.608, 10.239, -10.286], [0.558, 2.054, -9.602], [-2.488, 1.877, -9.432], [-2.442, 7.092, -8.799], [-5.234, 7.284, -8.782], [-6.373, 4.668, -8.501], [-3.649, 4.529, -8.402], [-6.567, 8.227, -8.302], [-2.404, 3.593, -8.288], [-1.126, 4.435, -8.247], [-0.094, 0.058, -8.215], [-7.767, 7.432, -8.19], [-9.07, 8.169, -8.194], [0.065, 3.541, -8.127], [1.21, 4.514, -8.123], [-6.381, 5.439, -7.124], [-5.097, 6.304, -7.144], [-3.802, 5.405, -7.105], [-2.522, 6.284, -7.101], [-7.71, 6.328, -7.094], [-6.446, 9.058, -7.045], [-1.229, 5.392, -7.003], [-7.719, 9.94, -6.981], [-2.53, 2.715, -6.951], [1.24, 1.813, -6.909], [-1.298, 1.79, -6.909], [-0.021, 2.66, -6.886], [-6.385, 4.518, -5.825], [-5.108, 7.235, -5.821], [-5.101, 3.623, -5.807], [-3.831, 4.516, -5.79], [-6.395, 8.131, -5.773], [-7.668, 7.227, -5.74], [-2.556, 3.622, -5.718], [-1.276, 4.515, -5.715], [-0.022, -0.004, -5.694], [-8.952, 8.108, -5.699], [-0.011, 3.607, -5.666], [1.258, 4.508, -5.667], [-6.384, 5.42, -4.498], [-5.11, 6.332, -4.51], [-3.837, 5.427, -4.496], [-2.558, 6.335, -4.501], [-7.662, 6.312, -4.484], [-6.385, 9.025, -4.475], [-1.281, 5.429, -4.46], [-7.664, 9.926, -4.455], [-2.563, 2.719, -4.45], [1.286, 1.799, -4.438], [-0.001, 2.694, -4.431], [-1.288, 1.809, -4.43], [-6.387, 8.13, -3.194], [-3.832, 4.517, -3.194], [-6.387, 4.517, -3.194], [-1.278, 4.517, -3.194], [-8.942, 8.13, -3.194], [-1.278, 0.903, -3.194], [-7.665, 7.227, -3.194], [-5.11, 3.613, -3.194], [-5.11, 7.227, -3.194], [-2.555, 3.613, -3.194], [-10.22, 7.227, -3.194], [0.0, 3.613, -3.194], [-7.665, 6.323, -1.916], [-2.555, 6.323, -1.916], [-5.11, 6.323, -1.916], [-2.555, 2.71, -1.916], [-7.665, 9.936, -1.916], [0.0, 2.71, -1.916], [-6.387, 9.033, -1.916], [-3.832, 5.42, -1.916], [-6.387, 5.42, -1.916], [-1.278, 5.42, -1.916], [1.278, 1.807, -1.916], [-1.278, 1.807, -1.916], [-6.387, 8.13, -0.639], [-3.832, 4.517, -0.639], [-6.387, 4.517, -0.639], [-1.278, 4.517, -0.639], [-8.942, 8.13, -0.639], [-1.278, 0.903, -0.639], [-7.665, 7.227, -0.639], [-5.11, 3.613, -0.639], [-5.11, 7.227, -0.639], [-2.555, 3.613, -0.639], [0.0, 0.0, -0.639], [0.0, 3.613, -0.639], [-7.665, 6.323, 0.639], [-2.555, 6.323, 0.639], [-5.11, 6.323, 0.639], [-2.555, 2.71, 0.639], [-7.665, 9.936, 0.639], [0.0, 2.71, 0.639], [-6.387, 9.033, 0.639], [-3.832, 5.42, 0.639], [-6.387, 5.42, 0.639], [-1.278, 5.42, 0.639], [-8.942, 9.033, 0.639], [-1.278, 1.807, 0.639], [-6.387, 8.13, 1.916], [-3.832, 4.517, 1.916], [-6.387, 4.517, 1.916], [-1.278, 4.517, 1.916], [-8.942, 8.13, 1.916], [-1.278, 0.903, 1.916], [-7.665, 7.227, 1.916], [-5.11, 3.613, 1.916], [-5.11, 7.227, 1.916], [-2.555, 3.613, 1.916], [-10.22, 7.227, 1.916], [0.0, 3.613, 1.916], [-7.665, 6.323, 3.194], [-2.555, 6.323, 3.194], [-5.11, 6.323, 3.194], [-2.555, 2.71, 3.194], [-7.665, 9.936, 3.194], [0.0, 2.71, 3.194], [-6.387, 9.033, 3.194], [-3.832, 5.42, 3.194], [-6.387, 5.42, 3.194], [-1.278, 5.42, 3.194], [1.278, 1.807, 3.194], [-1.278, 1.807, 3.194], [-8.939, 8.126, 4.458], [-2.554, 3.611, 4.453], [0.003, 3.615, 4.455], [-1.282, 4.516, 4.467], [-1.273, 0.898, 4.461], [0.004, 0.002, 4.454], [-7.66, 7.229, 4.464], [-6.378, 8.126, 4.472], [-3.832, 4.514, 4.473], [-6.384, 4.519, 4.487], [-5.111, 3.615, 4.48], [-5.099, 7.226, 4.473], [0.0, 2.701, 5.715], [-2.556, 2.701, 5.712], [1.286, 1.814, 5.711], [-6.376, 9.045, 5.711], [-7.652, 9.942, 5.731], [-1.272, 1.795, 5.723], [-1.276, 5.417, 5.732], [-7.652, 6.325, 5.751], [-3.832, 5.428, 5.739], [-5.109, 6.323, 5.766], [-2.555, 6.325, 5.77], [-6.384, 5.416, 5.772], [-2.549, 3.603, 6.966], [-8.915, 8.127, 6.982], [0.014, 3.584, 7.001], [-1.272, 4.476, 7.021], [1.279, 4.472, 7.015], [0.018, 0.014, 7.012], [-7.672, 7.238, 7.02], [-3.837, 4.501, 7.061], [-6.382, 8.108, 7.057], [-5.101, 7.22, 7.067], [-5.12, 3.637, 7.069], [-3.85, 8.124, 7.084], [-6.384, 9.229, 8.042], [-2.557, 2.665, 8.146], [0.008, 2.619, 8.164], [-1.3, 5.456, 8.188], [-3.81, 5.532, 8.193], [-8.866, 9.02, 8.237], [-1.295, 1.776, 8.272], [-7.607, 9.94, 8.278], [-2.544, 6.272, 8.278], [-7.723, 6.358, 8.311], [-5.113, 6.266, 8.315], [-6.448, 5.43, 8.394], [-2.719, 3.23, 9.798], [-6.468, 4.813, 9.789], [0.258, 2.459, 9.877], [-8.805, 7.405, 10.18], [-2.219, 5.57, 10.415], [-5.162, 6.546, 10.412], [-1.616, 1.153, 10.681], [-7.486, 5.346, 11.175], [-8.011, 9.709, 11.331], [-4.32, 4.368, 11.353], [-1.094, 3.507, 11.563], [-6.878, 7.556, 12.123], [-3.666, 6.684, 12.372], [0.138, 1.226, 12.424], [-0.557, 5.786, 12.448], [-2.576, 4.513, 13.391], [-5.746, 5.43, 13.297], [-8.928, 6.318, 13.31], [0.671, 3.559, 13.43], [-4.581, 3.24, 14.371], [-5.218, 7.771, 14.281], [-8.346, 8.625, 14.321], [-1.346, 2.289, 14.385], [-4.04, 5.563, 15.312], [-7.19, 6.44, 15.292], [2.426, 3.7, 15.328], [-0.799, 4.603, 15.335], [-2.822, 3.335, 16.284], [-3.481, 7.901, 16.227], [-6.638, 8.784, 16.279], [0.388, 2.426, 16.301], [-2.246, 5.651, 17.257], [-5.526, 6.657, 17.288], [-8.644, 7.489, 17.33], [0.911, 4.754, 17.302]]}, "structure_relaxed_in_r2scan": {"lattice_angstrom": [[2.555, 3.613, 0.0], [-10.22, 7.227, 0.0], [-5.131, 1.558, 30.535]], "species": ["Si", "Si", "Si", "Si", "W", "W", "W", "W", "Si", "Si", "Si", "Si", "Si", "Si", "Si", "N", "N", "N", "B", "N", "B", "B", "N", "B", "N", "B", "N", "B", "N", "N", "B", "B", "N", "N", "B", "B", "N", "N", "B", "B", "N", "N", "B", "B", "N", "B", "N", "B", "N", "B", "N", "B", "N", "N", "B", "B", "N", "N", "B", "N", "B", "N", "N", "N", "N", "N", "N", "B", "B", "B", "B", "B", "B", "N", "N", "N", "N", "N", "N", "B", "B", "B", "B", "B", "B", "N", "N", "N", "N", "N", "N", "B", "B", "B", "B", "B", "B", "N", "N", "N", "N", "N", "N", "B", "B", "B", "B", "B", "B", "N", "N", "N", "N", "N", "N", "B", "B", "B", "B", "B", "B", "N", "N", "N", "N", "N", "N", "B", "B", "B", "B", "B", "B", "N", "B", "B", "N", "N", "B", "B", "N", "N", "N", "B", "B", "N", "N", "B", "B", "N", "B", "B", "N", "B", "N", "N", "B", "B", "N", "B", "N", "N", "B", "B", "N", "N", "B", "B", "N", "B", "N", "N", "B", "B", "B", "B", "N", "N", "N", "N", "B", "Si", "N", "Si", "W", "W", "W", "W", "Si", "Si", "Si", "Si", "Si", "Si", "Si", "Si", "W", "W", "W", "W", "Si", "Si", "Si", "Si", "Si", "Si", "Si", "Si", "W", "W", "W", "W", "Si", "Si", "Si", "Si"], "cartesian_positions_angstrom": [[0.877, 2.897, -12.273], [-5.553, 4.691, -12.154], [-6.179, 9.167, -12.183], [-2.312, 3.837, -12.21], [-1.104, 1.573, -11.49], [-8.202, 7.881, -11.353], [-5.037, 7.01, -11.296], [-1.841, 6.271, -11.262], [-3.674, 5.016, -10.276], [-6.991, 5.755, -10.272], [-7.623, 10.278, -10.296], [0.602, 2.018, -9.623], [-2.458, 1.859, -9.44], [-2.455, 7.127, -8.78], [-5.23, 7.312, -8.774], [-6.37, 4.665, -8.469], [-3.653, 4.54, -8.407], [-6.571, 8.23, -8.304], [-2.418, 3.594, -8.302], [-1.129, 4.444, -8.274], [-0.094, 0.056, -8.223], [-7.766, 7.421, -8.238], [-9.064, 8.167, -8.21], [0.06, 3.561, -8.118], [1.21, 4.527, -8.133], [-6.382, 5.446, -7.119], [-5.094, 6.31, -7.142], [-3.8, 5.418, -7.108], [-2.524, 6.29, -7.104], [-7.699, 6.34, -7.102], [-6.432, 9.066, -7.055], [-1.23, 5.401, -7.009], [-7.708, 9.95, -6.987], [-2.535, 2.728, -6.959], [1.249, 1.815, -6.932], [-1.294, 1.806, -6.913], [-0.008, 2.674, -6.902], [-6.388, 4.518, -5.818], [-5.109, 7.234, -5.824], [-5.101, 3.633, -5.813], [-3.831, 4.529, -5.788], [-6.393, 8.13, -5.773], [-7.661, 7.219, -5.758], [-2.56, 3.632, -5.729], [-1.272, 4.519, -5.719], [-0.006, 0.003, -5.71], [-8.935, 8.123, -5.704], [-0.001, 3.617, -5.677], [1.272, 4.516, -5.67], [-6.381, 5.419, -4.502], [-5.105, 6.327, -4.506], [-3.834, 5.428, -4.496], [-2.555, 6.333, -4.504], [-7.66, 6.31, -4.485], [-6.384, 9.022, -4.481], [-1.281, 5.429, -4.464], [-7.664, 9.928, -4.46], [-2.558, 2.718, -4.455], [1.284, 1.8, -4.44], [-0.001, 2.7, -4.436], [-1.283, 1.807, -4.432], [-6.387, 8.13, -3.194], [-3.832, 4.517, -3.194], [-6.387, 4.517, -3.194], [-1.278, 4.517, -3.194], [-8.942, 8.13, -3.194], [-1.278, 0.903, -3.194], [-7.665, 7.227, -3.194], [-5.11, 3.613, -3.194], [-5.11, 7.227, -3.194], [-2.555, 3.613, -3.194], [-10.22, 7.227, -3.194], [0.0, 3.613, -3.194], [-7.665, 6.323, -1.916], [-2.555, 6.323, -1.916], [-5.11, 6.323, -1.916], [-2.555, 2.71, -1.916], [-7.665, 9.936, -1.916], [0.0, 2.71, -1.916], [-6.387, 9.033, -1.916], [-3.832, 5.42, -1.916], [-6.387, 5.42, -1.916], [-1.278, 5.42, -1.916], [1.278, 1.807, -1.916], [-1.278, 1.807, -1.916], [-6.387, 8.13, -0.639], [-3.832, 4.517, -0.639], [-6.387, 4.517, -0.639], [-1.278, 4.517, -0.639], [-8.942, 8.13, -0.639], [-1.278, 0.903, -0.639], [-7.665, 7.227, -0.639], [-5.11, 3.613, -0.639], [-5.11, 7.227, -0.639], [-2.555, 3.613, -0.639], [0.0, 0.0, -0.639], [0.0, 3.613, -0.639], [-7.665, 6.323, 0.639], [-2.555, 6.323, 0.639], [-5.11, 6.323, 0.639], [-2.555, 2.71, 0.639], [-7.665, 9.936, 0.639], [0.0, 2.71, 0.639], [-6.387, 9.033, 0.639], [-3.832, 5.42, 0.639], [-6.387, 5.42, 0.639], [-1.278, 5.42, 0.639], [-8.942, 9.033, 0.639], [-1.278, 1.807, 0.639], [-6.387, 8.13, 1.916], [-3.832, 4.517, 1.916], [-6.387, 4.517, 1.916], [-1.278, 4.517, 1.916], [-8.942, 8.13, 1.916], [-1.278, 0.903, 1.916], [-7.665, 7.227, 1.916], [-5.11, 3.613, 1.916], [-5.11, 7.227, 1.916], [-2.555, 3.613, 1.916], [-10.22, 7.227, 1.916], [0.0, 3.613, 1.916], [-7.665, 6.323, 3.194], [-2.555, 6.323, 3.194], [-5.11, 6.323, 3.194], [-2.555, 2.71, 3.194], [-7.665, 9.936, 3.194], [0.0, 2.71, 3.194], [-6.387, 9.033, 3.194], [-3.832, 5.42, 3.194], [-6.387, 5.42, 3.194], [-1.278, 5.42, 3.194], [1.278, 1.807, 3.194], [-1.278, 1.807, 3.194], [-8.941, 8.124, 4.462], [-2.557, 3.611, 4.459], [0.0, 3.608, 4.462], [-1.282, 4.518, 4.466], [-1.276, 0.898, 4.465], [0.0, -0.005, 4.465], [-7.661, 7.225, 4.471], [-6.38, 8.124, 4.471], [-3.834, 4.522, 4.478], [-6.384, 4.516, 4.486], [-5.11, 3.614, 4.483], [-5.104, 7.225, 4.479], [-0.001, 2.7, 5.72], [-2.561, 2.702, 5.713], [1.283, 1.803, 5.732], [-6.376, 9.038, 5.726], [-7.655, 9.933, 5.738], [-1.276, 1.797, 5.738], [-1.285, 5.424, 5.737], [-7.651, 6.32, 5.751], [-3.836, 5.436, 5.755], [-5.112, 6.328, 5.768], [-2.56, 6.332, 5.766], [-6.384, 5.415, 5.782], [-2.555, 3.613, 6.97], [-8.92, 8.112, 6.997], [0.008, 3.604, 7.002], [-1.28, 4.489, 7.012], [1.278, 4.482, 7.023], [0.011, 0.007, 7.036], [-7.66, 7.242, 7.038], [-3.835, 4.511, 7.055], [-6.372, 8.122, 7.066], [-5.103, 7.228, 7.081], [-5.119, 3.647, 7.085], [-3.852, 8.126, 7.089], [-6.383, 9.227, 8.079], [-2.567, 2.677, 8.149], [0.002, 2.638, 8.148], [-1.305, 5.453, 8.194], [-3.795, 5.534, 8.208], [-8.883, 9.02, 8.23], [-1.292, 1.793, 8.274], [-7.622, 9.912, 8.282], [-2.533, 6.28, 8.279], [-7.711, 6.364, 8.317], [-5.104, 6.279, 8.321], [-6.439, 5.446, 8.397], [-2.744, 3.271, 9.794], [-6.451, 4.838, 9.824], [0.218, 2.441, 9.862], [-8.844, 7.46, 10.295], [-2.271, 5.577, 10.457], [-5.174, 6.532, 10.421], [-1.676, 1.143, 10.718], [-7.495, 5.346, 11.231], [-8.04, 9.728, 11.357], [-4.314, 4.377, 11.442], [-1.132, 3.509, 11.566], [-6.884, 7.582, 12.146], [-3.71, 6.72, 12.398], [0.137, 1.256, 12.451], [-0.566, 5.794, 12.498], [-2.594, 4.533, 13.438], [-5.751, 5.434, 13.366], [-8.935, 6.328, 13.364], [0.671, 3.598, 13.457], [-4.584, 3.253, 14.402], [-5.226, 7.789, 14.327], [-8.35, 8.648, 14.357], [-1.351, 2.328, 14.411], [-4.034, 5.578, 15.352], [-7.197, 6.481, 15.319], [2.426, 3.736, 15.359], [-0.794, 4.644, 15.36], [-2.8, 3.373, 16.308], [-3.484, 7.931, 16.284], [-6.628, 8.821, 16.323], [0.399, 2.47, 16.321], [-2.235, 5.694, 17.276], [-5.53, 6.668, 17.344], [-8.653, 7.549, 17.362], [0.933, 4.787, 17.332]]}}, {"contact_face": "(101)", "contact_strains_percent": [4.9, -2.6], "area_angstrom2": 55.4, "formula": "B92N94Si39W20", "electron_barrier_eV": 3.36, "hole_barrier_eV": 2.42, "interface_energy_J_per_m2": 4.46, "rough_electron_barriers_at_the_semiconductors_upper_and_lower_faces_from_the_field_in_its_middle_eV": [3.0, 3.72], "k_mesh": [4, 4, 1], "largest_force_eV_per_angstrom": 0.218, "relaxation_settled": true, "thickest_mixed_layer_angstrom": 0.2, "contact_atoms": 59, "contact_atoms_over_3.6_angstrom_from_the_semiconductors": 38, "structure_from_the_learned_potential": {"lattice_angstrom": [[5.11, 3.613, 0.0], [-5.11, 7.227, 0.0], [-1.405, -1.812, 35.164]], "species": ["Si", "Si", "Si", "Si", "Si", "Si", "Si", "Si", "W", "W", "W", "W", "Si", "Si", "Si", "N", "N", "Si", "Si", "B", "N", "B", "N", "N", "B", "N", "B", "B", "N", "B", "B", "N", "N", "N", "B", "B", "N", "N", "B", "B", "N", "B", "N", "N", "B", "B", "N", "B", "N", "B", "N", "N", "B", "B", "B", "N", "B", "N", "N", "B", "N", "N", "B", "B", "B", "B", "B", "N", "N", "N", "N", "N", "N", "N", "N", "N", "N", "B", "B", "B", "B", "B", "B", "N", "N", "N", "N", "N", "N", "B", "B", "B", "B", "B", "B", "N", "N", "N", "N", "N", "N", "B", "B", "B", "B", "B", "B", "N", "N", "N", "N", "N", "N", "B", "B", "B", "B", "B", "B", "N", "N", "N", "N", "N", "N", "B", "B", "B", "B", "B", "B", "N", "N", "N", "N", "N", "N", "B", "B", "B", "B", "B", "B", "N", "N", "N", "B", "B", "B", "N", "N", "B", "N", "B", "B", "B", "N", "B", "N", "N", "B", "N", "B", "N", "B", "N", "B", "B", "N", "B", "N", "B", "B", "B", "N", "N", "N", "B", "N", "B", "B", "N", "N", "B", "N", "N", "B", "B", "N", "N", "B", "B", "B", "N", "B", "N", "N", "B", "N", "B", "N", "B", "N", "Si", "Si", "W", "W", "W", "W", "Si", "Si", "Si", "Si", "Si", "Si", "Si", "Si", "W", "W", "W", "W", "Si", "Si", "Si", "Si", "Si", "Si", "Si", "Si", "W", "W", "W", "W", "Si", "Si", "Si", "Si", "Si", "Si", "Si", "Si", "W", "W", "W", "W"], "cartesian_positions_angstrom": [[1.753, 2.992, -13.729], [-0.773, 1.184, -13.715], [-2.066, 5.705, -13.654], [0.488, 7.485, -13.658], [2.001, 5.508, -12.723], [-0.746, 3.654, -12.699], [-1.765, 8.322, -12.655], [0.549, 9.92, -12.627], [0.92, 1.538, -11.844], [3.32, 3.509, -11.83], [2.034, 7.92, -11.741], [-0.341, 6.023, -11.704], [-2.678, 6.784, -11.126], [0.944, 3.951, -11.036], [3.809, 5.326, -10.017], [2.436, 6.451, -9.736], [0.162, 2.819, -9.735], [0.886, 9.234, -9.602], [1.907, 2.046, -9.556], [1.188, 5.589, -9.566], [-0.088, 6.363, -9.521], [-1.322, 5.55, -9.48], [-2.56, 6.406, -9.411], [3.863, 4.425, -8.4], [2.518, 7.245, -8.379], [-1.3, 4.495, -8.36], [0.004, 3.635, -8.346], [-5.027, 7.192, -8.317], [1.262, 4.557, -8.336], [-0.081, 7.28, -8.262], [2.536, 3.606, -8.293], [1.223, 8.106, -8.243], [-3.775, 8.131, -8.228], [-1.298, 8.145, -8.212], [-2.512, 7.281, -8.186], [-1.266, 1.807, -7.079], [2.557, 6.32, -7.084], [0.002, 2.716, -7.075], [1.269, 5.446, -7.026], [-1.27, 9.048, -7.022], [-0.024, 6.307, -7.006], [-1.287, 5.418, -7.005], [0.016, 9.94, -7.008], [2.551, 2.733, -6.994], [1.281, 1.818, -6.987], [-3.84, 5.415, -6.981], [-2.557, 6.307, -6.975], [-2.551, 3.6, -5.763], [3.84, 4.527, -5.776], [0.004, 3.617, -5.762], [1.284, 4.517, -5.762], [-1.278, 4.504, -5.757], [2.563, 3.63, -5.739], [-0.007, 7.223, -5.736], [0.008, 0.007, -5.747], [1.281, 8.116, -5.733], [-2.546, 7.224, -5.715], [1.282, 0.908, -5.725], [-1.278, 8.139, -5.723], [-1.272, 1.811, -4.481], [2.555, 6.315, -4.484], [0.006, 2.71, -4.483], [1.278, 5.416, -4.479], [-3.829, 5.416, -4.461], [-1.275, 5.41, -4.463], [-1.276, 9.036, -4.462], [1.283, 1.81, -4.462], [-0.003, 6.312, -4.466], [0.002, 9.934, -4.472], [2.557, 2.716, -4.475], [-2.55, 6.311, -4.459], [1.278, 8.13, -3.194], [1.278, 0.903, -3.194], [3.832, 4.517, -3.194], [-1.278, 4.517, -3.194], [-1.278, 8.13, -3.194], [1.278, 4.517, -3.194], [-2.555, 7.227, -3.194], [2.555, 3.613, -3.194], [0.0, 3.613, -3.194], [0.0, 7.227, -3.194], [-5.11, 7.227, -3.194], [-2.555, 3.613, -3.194], [-2.555, 6.323, -1.916], [2.555, 2.71, -1.916], [0.0, 2.71, -1.916], [0.0, 6.323, -1.916], [0.0, 9.936, -1.916], [2.555, 6.323, -1.916], [-1.278, 9.033, -1.916], [-1.278, 1.807, -1.916], [1.278, 5.42, -1.916], [-3.832, 5.42, -1.916], [1.278, 1.807, -1.916], [-1.278, 5.42, -1.916], [-1.278, 8.13, -0.639], [3.832, 4.517, -0.639], [1.278, 4.517, -0.639], [1.278, 8.13, -0.639], [1.278, 0.903, -0.639], [-1.278, 4.517, -0.639], [-5.11, 7.227, -0.639], [0.0, 3.613, -0.639], [-2.555, 3.613, -0.639], [-2.555, 7.227, -0.639], [2.555, 3.613, -0.639], [0.0, 7.227, -0.639], [0.0, 9.936, 0.639], [0.0, 2.71, 0.639], [2.555, 6.323, 0.639], [-2.555, 6.323, 0.639], [2.555, 2.71, 0.639], [0.0, 6.323, 0.639], [1.278, 1.807, 0.639], [1.278, 5.42, 0.639], [-1.278, 5.42, 0.639], [-1.278, 9.033, 0.639], [-1.278, 1.807, 0.639], [-3.832, 5.42, 0.639], [1.278, 0.903, 1.916], [1.278, 4.517, 1.916], [-1.278, 4.517, 1.916], [-1.278, 8.13, 1.916], [3.832, 4.517, 1.916], [1.278, 8.13, 1.916], [2.555, 3.613, 1.916], [-2.555, 3.613, 1.916], [0.0, 7.227, 1.916], [-5.11, 7.227, 1.916], [0.0, 3.613, 1.916], [-2.555, 7.227, 1.916], [2.555, 2.71, 3.194], [2.555, 6.323, 3.194], [0.0, 6.323, 3.194], [0.0, 9.936, 3.194], [0.0, 2.71, 3.194], [-2.555, 6.323, 3.194], [-1.278, 1.807, 3.194], [-1.278, 5.42, 3.194], [-3.832, 5.42, 3.194], [1.278, 1.807, 3.194], [1.278, 5.42, 3.194], [-1.278, 9.033, 3.194], [-1.28, 4.512, 4.473], [1.28, 8.128, 4.468], [3.829, 4.516, 4.467], [0.004, 7.227, 4.463], [0.001, 3.611, 4.467], [-0.0, 0.004, 4.463], [1.278, 0.902, 4.474], [-1.277, 8.128, 4.474], [-2.554, 3.61, 4.467], [1.278, 4.512, 4.479], [2.554, 3.611, 4.472], [-2.554, 7.226, 4.473], [-3.831, 5.417, 5.73], [0.002, 2.709, 5.744], [-1.277, 1.802, 5.738], [0.004, 9.936, 5.74], [0.004, 6.317, 5.749], [-1.28, 5.415, 5.746], [2.553, 6.319, 5.748], [-1.278, 9.035, 5.743], [-2.558, 6.32, 5.758], [1.28, 1.805, 5.748], [2.554, 2.707, 5.759], [1.286, 5.412, 5.756], [0.001, 7.235, 6.982], [1.276, 8.128, 7.003], [0.003, 3.615, 7.004], [3.828, 4.509, 7.01], [-0.001, 0.0, 7.01], [-2.558, 7.221, 7.026], [-2.551, 3.609, 7.018], [1.285, 0.902, 7.035], [-1.275, 4.515, 7.025], [-1.287, 8.119, 7.021], [2.554, 3.61, 7.035], [1.278, 4.509, 7.049], [-3.842, 5.426, 8.248], [-1.279, 1.805, 8.25], [0.007, 2.682, 8.273], [-0.018, 9.896, 8.307], [-1.291, 9.018, 8.298], [-0.006, 6.287, 8.31], [2.561, 6.303, 8.323], [-1.287, 5.411, 8.318], [1.282, 1.814, 8.319], [-2.569, 6.287, 8.331], [2.566, 2.692, 8.355], [1.293, 5.401, 8.354], [-0.044, 7.339, 9.316], [0.001, 3.662, 9.432], [1.237, 8.081, 9.47], [0.006, 0.027, 9.49], [3.882, 4.545, 9.503], [-3.85, 8.063, 9.509], [-2.593, 7.292, 9.514], [-1.248, 4.511, 9.545], [-2.531, 3.627, 9.6], [-1.293, 8.065, 9.614], [2.609, 3.651, 9.645], [1.276, 4.454, 9.653], [-0.694, 2.026, 10.909], [0.997, 8.718, 11.092], [-0.143, 4.536, 11.532], [-1.418, 9.168, 11.615], [-4.018, 7.491, 11.619], [2.339, 6.521, 11.843], [1.376, 2.653, 12.454], [-0.088, 7.027, 12.468], [-2.352, 5.347, 12.545], [3.75, 4.266, 12.609], [-2.372, 7.802, 13.52], [0.172, 9.582, 13.567], [-1.064, 3.242, 13.588], [1.424, 5.038, 13.596], [0.368, 1.176, 14.544], [-0.9, 5.687, 14.571], [2.914, 2.977, 14.587], [1.636, 7.523, 14.578], [-3.267, 6.326, 15.53], [0.566, 3.603, 15.546], [-0.716, 8.128, 15.536], [3.114, 5.422, 15.544], [-1.846, 4.299, 16.525], [1.991, 1.579, 16.524], [0.723, 6.11, 16.528], [4.554, 3.396, 16.521], [-0.369, 2.214, 17.515], [-1.644, 6.731, 17.512], [2.187, 4.023, 17.518], [0.911, 8.542, 17.52], [-4.006, 7.354, 18.508], [-0.182, 4.653, 18.502], [-1.44, 9.171, 18.504], [2.38, 6.463, 18.505], [-2.572, 5.336, 19.505], [1.257, 2.63, 19.481], [-0.02, 7.143, 19.502], [3.808, 4.431, 19.487], [-1.112, 3.252, 20.468], [-2.382, 7.778, 20.45], [1.442, 5.067, 20.446], [0.191, 9.566, 20.481]]}, "structure_relaxed_in_r2scan": {"lattice_angstrom": [[5.11, 3.613, 0.0], [-5.11, 7.227, 0.0], [-1.396, -1.858, 35.231]], "species": ["Si", "Si", "Si", "Si", "Si", "Si", "Si", "Si", "W", "W", "W", "W", "Si", "Si", "Si", "N", "N", "Si", "Si", "B", "N", "B", "N", "N", "B", "N", "B", "B", "N", "B", "B", "N", "N", "N", "B", "B", "N", "N", "B", "B", "N", "B", "N", "N", "B", "B", "N", "B", "N", "B", "N", "N", "B", "B", "B", "N", "B", "N", "N", "B", "N", "N", "B", "B", "B", "B", "B", "N", "N", "N", "N", "N", "N", "N", "N", "N", "N", "B", "B", "B", "B", "B", "B", "N", "N", "N", "N", "N", "N", "B", "B", "B", "B", "B", "B", "N", "N", "N", "N", "N", "N", "B", "B", "B", "B", "B", "B", "N", "N", "N", "N", "N", "N", "B", "B", "B", "B", "B", "B", "N", "N", "N", "N", "N", "N", "B", "B", "B", "B", "B", "B", "N", "N", "N", "N", "N", "N", "B", "B", "B", "B", "B", "B", "N", "N", "N", "B", "B", "B", "N", "N", "B", "N", "B", "B", "B", "N", "B", "N", "N", "B", "N", "B", "N", "B", "N", "B", "B", "N", "B", "N", "B", "B", "B", "N", "N", "N", "B", "N", "B", "B", "N", "N", "B", "N", "N", "B", "B", "N", "N", "B", "B", "B", "N", "B", "N", "N", "B", "N", "B", "N", "B", "N", "Si", "Si", "W", "W", "W", "W", "Si", "Si", "Si", "Si", "Si", "Si", "Si", "Si", "W", "W", "W", "W", "Si", "Si", "Si", "Si", "Si", "Si", "Si", "Si", "W", "W", "W", "W", "Si", "Si", "Si", "Si", "Si", "Si", "Si", "Si", "W", "W", "W", "W"], "cartesian_positions_angstrom": [[1.798, 2.998, -13.754], [-0.759, 1.183, -13.789], [-2.013, 5.666, -13.7], [0.527, 7.485, -13.67], [2.073, 5.491, -12.763], [-0.678, 3.608, -12.723], [-1.721, 8.297, -12.73], [0.644, 9.885, -12.677], [1.017, 1.469, -11.901], [3.416, 3.533, -11.847], [2.102, 7.898, -11.774], [-0.264, 5.966, -11.721], [-2.589, 6.778, -11.142], [1.004, 3.91, -11.025], [3.804, 5.352, -10.02], [2.436, 6.446, -9.72], [0.157, 2.825, -9.711], [0.899, 9.241, -9.644], [1.872, 2.034, -9.567], [1.185, 5.592, -9.567], [-0.083, 6.351, -9.533], [-1.316, 5.544, -9.471], [-2.552, 6.412, -9.427], [3.849, 4.439, -8.408], [2.507, 7.25, -8.382], [-1.305, 4.499, -8.357], [-0.001, 3.648, -8.345], [-5.052, 7.201, -8.325], [1.263, 4.549, -8.333], [-0.081, 7.289, -8.292], [2.53, 3.588, -8.315], [1.22, 8.123, -8.265], [-3.797, 8.134, -8.241], [-1.302, 8.151, -8.229], [-2.52, 7.283, -8.195], [-1.28, 1.804, -7.088], [2.547, 6.32, -7.077], [-0.007, 2.717, -7.067], [1.262, 5.442, -7.039], [-1.284, 9.044, -7.033], [-0.025, 6.314, -7.016], [-1.292, 5.419, -7.014], [0.004, 9.948, -7.018], [2.544, 2.734, -7.002], [1.277, 1.821, -6.997], [-3.849, 5.416, -6.998], [-2.563, 6.304, -6.973], [-2.559, 3.606, -5.767], [3.831, 4.531, -5.774], [-0.007, 3.617, -5.763], [1.27, 4.524, -5.759], [-1.283, 4.505, -5.757], [2.552, 3.628, -5.748], [-0.016, 7.225, -5.742], [-0.0, 0.011, -5.751], [1.271, 8.118, -5.74], [-2.552, 7.227, -5.724], [1.275, 0.913, -5.73], [-1.281, 8.139, -5.722], [-1.28, 1.813, -4.483], [2.551, 6.324, -4.481], [0.0, 2.714, -4.478], [1.273, 5.42, -4.476], [-3.833, 5.416, -4.469], [-1.278, 5.414, -4.471], [-1.278, 9.036, -4.467], [1.278, 1.811, -4.467], [-0.004, 6.318, -4.466], [-0.0, 9.94, -4.469], [2.554, 2.719, -4.465], [-2.553, 6.318, -4.456], [1.278, 8.13, -3.194], [1.278, 0.903, -3.194], [3.832, 4.517, -3.194], [-1.278, 4.517, -3.194], [-1.278, 8.13, -3.194], [1.278, 4.517, -3.194], [-2.555, 7.227, -3.194], [2.555, 3.613, -3.194], [0.0, 3.613, -3.194], [0.0, 7.227, -3.194], [-5.11, 7.227, -3.194], [-2.555, 3.613, -3.194], [-2.555, 6.323, -1.916], [2.555, 2.71, -1.916], [0.0, 2.71, -1.916], [0.0, 6.323, -1.916], [0.0, 9.936, -1.916], [2.555, 6.323, -1.916], [-1.278, 9.033, -1.916], [-1.278, 1.807, -1.916], [1.278, 5.42, -1.916], [-3.832, 5.42, -1.916], [1.278, 1.807, -1.916], [-1.278, 5.42, -1.916], [-1.278, 8.13, -0.639], [3.832, 4.517, -0.639], [1.278, 4.517, -0.639], [1.278, 8.13, -0.639], [1.278, 0.903, -0.639], [-1.278, 4.517, -0.639], [-5.11, 7.227, -0.639], [0.0, 3.613, -0.639], [-2.555, 3.613, -0.639], [-2.555, 7.227, -0.639], [2.555, 3.613, -0.639], [0.0, 7.227, -0.639], [0.0, 9.936, 0.639], [0.0, 2.71, 0.639], [2.555, 6.323, 0.639], [-2.555, 6.323, 0.639], [2.555, 2.71, 0.639], [0.0, 6.323, 0.639], [1.278, 1.807, 0.639], [1.278, 5.42, 0.639], [-1.278, 5.42, 0.639], [-1.278, 9.033, 0.639], [-1.278, 1.807, 0.639], [-3.832, 5.42, 0.639], [1.278, 0.903, 1.916], [1.278, 4.517, 1.916], [-1.278, 4.517, 1.916], [-1.278, 8.13, 1.916], [3.832, 4.517, 1.916], [1.278, 8.13, 1.916], [2.555, 3.613, 1.916], [-2.555, 3.613, 1.916], [0.0, 7.227, 1.916], [-5.11, 7.227, 1.916], [0.0, 3.613, 1.916], [-2.555, 7.227, 1.916], [2.555, 2.71, 3.194], [2.555, 6.323, 3.194], [0.0, 6.323, 3.194], [0.0, 9.936, 3.194], [0.0, 2.71, 3.194], [-2.555, 6.323, 3.194], [-1.278, 1.807, 3.194], [-1.278, 5.42, 3.194], [-3.832, 5.42, 3.194], [1.278, 1.807, 3.194], [1.278, 5.42, 3.194], [-1.278, 9.033, 3.194], [-1.284, 4.518, 4.47], [1.273, 8.129, 4.466], [3.832, 4.519, 4.468], [-0.005, 7.225, 4.466], [-0.004, 3.618, 4.467], [-0.002, 0.001, 4.466], [1.274, 0.907, 4.472], [-1.282, 8.132, 4.473], [-2.558, 3.612, 4.468], [1.277, 4.519, 4.478], [2.552, 3.614, 4.473], [-2.561, 7.23, 4.468], [-3.838, 5.422, 5.733], [-0.006, 2.715, 5.743], [-1.286, 1.81, 5.739], [-0.007, 9.939, 5.746], [-0.01, 6.322, 5.749], [-1.291, 5.416, 5.748], [2.546, 6.324, 5.748], [-1.288, 9.037, 5.747], [-2.564, 6.328, 5.749], [1.267, 1.807, 5.751], [2.545, 2.706, 5.757], [1.274, 5.42, 5.762], [-0.013, 7.235, 6.992], [1.263, 8.131, 6.999], [-0.005, 3.627, 7.013], [3.814, 4.52, 7.006], [-0.018, 0.012, 7.014], [-2.57, 7.229, 7.029], [-2.563, 3.611, 7.033], [1.272, 0.904, 7.033], [-1.29, 4.518, 7.02], [-1.295, 8.13, 7.026], [2.539, 3.618, 7.041], [1.269, 4.523, 7.051], [-3.856, 5.436, 8.257], [-1.294, 1.817, 8.264], [-0.008, 2.7, 8.271], [-0.03, 9.919, 8.295], [-1.308, 9.045, 8.31], [-0.019, 6.306, 8.31], [2.55, 6.314, 8.318], [-1.302, 5.423, 8.327], [1.27, 1.831, 8.334], [-2.582, 6.31, 8.327], [2.555, 2.717, 8.355], [1.286, 5.419, 8.377], [-0.063, 7.369, 9.306], [-0.021, 3.671, 9.462], [1.219, 8.088, 9.464], [-0.02, 0.038, 9.487], [3.869, 4.557, 9.505], [-3.867, 8.074, 9.53], [-2.615, 7.303, 9.538], [-1.262, 4.529, 9.532], [-2.526, 3.646, 9.619], [-1.306, 8.09, 9.6], [2.589, 3.668, 9.667], [1.26, 4.481, 9.652], [-0.672, 2.048, 10.891], [1.068, 8.69, 11.112], [-0.132, 4.541, 11.558], [-1.362, 9.201, 11.601], [-4.024, 7.483, 11.653], [2.358, 6.518, 11.88], [1.419, 2.65, 12.432], [-0.074, 7.019, 12.444], [-2.31, 5.31, 12.588], [3.784, 4.287, 12.626], [-2.295, 7.747, 13.526], [0.208, 9.524, 13.608], [-1.009, 3.177, 13.613], [1.467, 4.938, 13.609], [0.437, 1.115, 14.555], [-0.842, 5.625, 14.597], [2.964, 2.914, 14.608], [1.69, 7.46, 14.578], [-3.225, 6.294, 15.561], [0.606, 3.562, 15.574], [-0.673, 8.082, 15.558], [3.157, 5.378, 15.56], [-1.795, 4.232, 16.538], [2.042, 1.513, 16.558], [0.781, 6.049, 16.559], [4.61, 3.331, 16.532], [-0.318, 2.153, 17.534], [-1.596, 6.674, 17.536], [2.237, 3.967, 17.532], [0.963, 8.484, 17.535], [-3.969, 7.303, 18.538], [-0.142, 4.602, 18.525], [-1.385, 9.126, 18.522], [2.426, 6.421, 18.527], [-2.512, 5.267, 19.525], [1.313, 2.563, 19.502], [0.029, 7.083, 19.537], [3.864, 4.371, 19.512], [-1.061, 3.198, 20.496], [-2.332, 7.723, 20.466], [1.498, 5.012, 20.459], [0.235, 9.512, 20.511]]}}], "notes_on_the_results": {"known_limit": "This design's search didn't favour stoichiometric faces.", "notes": ["the chemical potentials given are in the middle of the range that the two crystals allow; the search could add or remove atoms at those, as if from a reservoir, and the interface energy includes what that gained; had the two crystals been their only source, with pure elements left over, the same cells would give about 4.8 J/m², or less if those elements reacted in turn"]}, "run_times": ["structure search with the learned potential PET-MAD, 4 runs (216 to 245 atoms): 1,011 to 1,452 s each on 16 vCPUs (AMD EPYC, Intel Xeon).", "r²SCAN relaxation in our DFT code, 3 runs (216 to 245 atoms): 283 to 1,108 s each on 16 vCPUs (AMD EPYC).", "r²SCAN single point in our DFT code (236 atoms): 419 s on 16 vCPUs (AMD EPYC).", "r²SCAN single point in our DFT code, 2 runs (216 to 245 atoms): 75 to 156 s each on 16 vCPUs (AMD EPYC)."]}